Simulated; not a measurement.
{"formula": "Sc3Ga4Ge2", "space_group": "P-62m", "property": "plasma frequency and Fermi velocity", "method": {"name": "r²SCAN", "program": "The DFT code and BoltzTraP2 26.3.1", "known_error": "In our tests on 28 metals, its plasma frequencies missed the measured ones by 13% in the median and were mostly too high, most of all in the magnets Fe and FeSn, at 1.7 and 2.6 times the measured."}, "notes": ["BoltzTraP2 interpolated the bands from 312 irreducible k-points. The sums over the Fermi surface are at 300 K, without spin–orbit coupling. The plasma frequency is Drude's, unscreened. All electrons are taken to have one mean free path λ, which isn't calculated. Correlations that make electrons heavier are left out."], "structure": {"cell": {"a": 6.891, "c": 3.903}, "sites": [["Sc", "3f", 0.3887, 0, 0], ["Ga", "1a", 0, 0, 0], ["Ga", "3g", 0.7365, 0, 0.5], ["Ge", "2d", "1/3", "2/3", 0.5]], "relaxed_in": "r²SCAN", "starting_structure": "a calculated one from the Alexandria database"}, "values": {"plasma_frequency_eV": 2.83, "rms_fermi_velocity_1e5_m_per_s": 3.71, "resistivity_times_mean_free_path_1e-16_ohm_m2": 23.5, "lowest_plasma_frequency_eV": 2.31, "highest_plasma_frequency_eV": 3.05, "resistivity_times_mean_free_path_along_best_axis_1e-16_ohm_m2": 20.4, "resistivity_times_mean_free_path_along_worst_axis_1e-16_ohm_m2": 33.9}, "ground_state": {"method": "r²SCAN", "program": "dft", "energy_above_hull_meV_per_atom": 84, "magnetic_order": "none"}, "notes_on_the_results": {"notes": ["The plasma frequency is 3.05 eV in the ab plane and 2.31 along c, with a root mean square of 2.83. On their own k-mesh, these sums have 0.40 states per eV and atom at the Fermi level.", "The resistivity times λ is 20.4 × 10⁻¹⁶ Ω m² in the ab plane and 33.9 along c, with a harmonic mean of 23.5."]}, "run_times": {"this_property": ["r²SCAN single point with band energies, 2 runs (9 atoms, 360 k-points): 20 s (bands at 56 k-points) and 30 s (bands at 126 k-points) on 4 vCPUs (AMD EPYC).", "r²SCAN single point with band energies, 3 runs (9 atoms, 360 k-points): from 14 s (bands at 312 k-points) to 16 s (bands at 320 k-points) on 16 vCPUs (AMD EPYC), summing to 45 s.", "BoltzTraP2, band interpolation and Boltzmann transport, 3 runs (9 atoms, 6 bands): from 5 s (56 irreducible k-points) to 6 s (312 irreducible k-points) on 4 vCPUs (AMD EPYC), summing to 16 s.", "Together these used 16 vCPU-minutes."]}}